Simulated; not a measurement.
{"formula": "Na3AcS3", "space_group": "R-3", "property": "Bader charges", "method": {"name": "r²SCAN+rVV10, with Bader's analysis of the density", "program": "our DFT code", "known_error": "In our tests on over 100 crystals, our DFT code's and VASP's mean charges of an element differed by 0.01 e in the median, and by about 0.3 e at most, in perchlorates, where our DFT code's match a calculation with all the electrons."}, "notes": ["A Bader charge is not an oxidation state: in a salt it's usually smaller, and in an alloy it also counts how the atoms share the space.", "Our own script averages the atoms' charges, and gives any maximum of the density on a bond between two like atoms of a non-metal or metalloid to those atoms.", "The values leave out spin–orbit coupling.", "The remaining notes are on the crystal's structure and ground state.", "The gap in r²SCAN+rVV10 is typically 20 to 30% too narrow, by our tests."], "values": {"mean_charges_e": {"Na": 0.84, "Ac": 2.06, "S": -1.52}, "mean_basin_volumes_Å3": {"Na": 10.4, "Ac": 25.4, "S": 42.5}}, "structure": {"cell": {"a": 7.858, "c": 21.068}, "sites": [["Na", "18f", 0.0124, 0.2893, 0.1189], ["Ac", "6c", 0, 0, 0.3339], ["S", "18f", 0.0069, 0.3785, 0.9186]], "relaxed_in": "r²SCAN+rVV10", "starting_structure": "a calculated one from the Alexandria database"}, "ground_state": {"method": "r²SCAN+rVV10", "program": "our DFT code", "energy_above_hull_meV_per_atom": 49, "magnetic_order": "none"}, "notes_on_the_results": {"notes": ["The basins leave out 2% of the cell, where the density is under 0.001 electrons per bohr³."]}, "run_times": {"this_property": ["Our DFT code, r²SCAN+rVV10 single point with Bader charges (14 atoms, 100 k-points): 22 s on 16 vCPUs (Intel Xeon)."]}}